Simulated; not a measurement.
{"formula": "CuZrTiO5", "space_group": "P2_12_12_1", "property": "magnetic ordering temperature, exchange couplings and magnons", "method": {"name": "r²SCAN+U (U = 3 eV on Cu and 1.4 eV on Ti) fit to collinear orders' energies, with a classical Monte Carlo", "program": "The DFT code and UppASD 6.0.2", "known_error": "Our tests had too few crystals with such spins to give its error."}, "notes": ["The couplings are from the energies of collinear orders, with the relaxed crystal held. 12 runs were made, in cells of up to 64 atoms. The k-meshes have 16 to 30 points.", "Without a U, this fit gave KCuF₃ five times its measured temperature, so with spins on Cu its temperatures may be far too high.", "The Curie–Weiss temperature is much rougher than an ordering temperature, and can have the wrong sign where couplings compete.", "A coupling's neighbours are the number of such pairs that an atom of its first site has, on average.", "With the same couplings, quantum spins S would have mean-field and Curie–Weiss temperatures (S + 1)/S times as large as these classical ones.", "With a U the couplings and magnons may still be too strong. Classical spins order too low, which can hide that in the temperature.", "The remaining notes are on the crystal's structure and ground state.", "In our tests on ten oxides and oxychlorides of divalent Cu, the gap in r²SCAN with a U missed measured ones by 0.4 eV on average, and was from 1.0 too narrow to 0.4 too wide.", "r²SCAN+U can choose the wrong magnetic order, or give one to a crystal that really has none."], "caution": "Some of these results are doubtful; see the notes after them.", "values": {"neel_temperature_K": null, "mean_field_temperature_K": 49, "curie_weiss_temperature_K": -52, "model_keeps_the_order": true, "magnon_bandwidth_meV": 27, "fastest_magnon_speed_km_per_s": 14, "mean_spins_with_what_they_induce_μB": {"Cu": 1.0}, "chief_couplings": [{"pair": "Cu–Cu", "distance_Å": 3.36, "neighbours": 2, "spins": "opposed", "J_meV": -6.29}, {"pair": "Cu–Cu", "distance_Å": 3.6, "neighbours": 2, "spins": "parallel", "J_meV": -0.24}, {"pair": "Cu–Cu", "distance_Å": 4.92, "neighbours": 2, "spins": "opposed", "J_meV": -0.23}, {"pair": "Cu–Cu", "distance_Å": 6.72, "neighbours": 2, "spins": "parallel", "J_meV": 0.07}]}, "structure": {"cell": {"a": 3.599, "b": 6.717, "c": 14.69}, "sites": [["Cu", "4a", 0.001, 0.093, 0.2546], ["Zr", "4a", 0.0818, 0.1676, 0.9035], ["Ti", "4a", 0.099, 0.6486, 0.9256], ["O", "4a", 0.0773, 0.3378, 0.1885], ["O", "4a", 0.0861, 0.384, 0.0153], ["O", "4a", 0.0988, 0.8491, 0.0372], ["O", "4a", 0.1087, 0.4458, 0.8397], ["O", "4a", 0.1124, 0.8695, 0.8509]], "relaxed_in": "r²SCAN+U (U = 3 eV on Cu and 1.4 eV on Ti)", "starting_structure": "a measured one from the Crystallography Open Database"}, "ground_state": {"method": "r²SCAN+U", "program": "dft", "energy_above_hull_meV_per_atom": 24, "magnetic_order": "antiferromagnetic"}, "notes_on_the_results": {"notes": ["They are fitted to E = −Σ J e·e over pairs of unit vectors, so a positive J favours parallel spins. There are 5 couplings, out to 7.7 Å, which take in those of longer bonds. Of the couplings, 1 is too small to tell from none, and taken as none. The fit has no separate term for 2 bonds within that reach. The fit misses the energies by 0.03 meV per spin, where those energies span 13 meV per spin.", "All of one atom's couplings add up to: Cu +12.7 meV. In such a sum each counts as positive where it favours this order. In the model, parallel spins lie 13 meV per spin above this order, with the structure held.", "This order isn't quite stable in the model, but cooling it in UppASD finds nothing that is lower by a thousandth of its energy.", "In a classical Monte Carlo (UppASD) it orders at 0.61 K, against 49 K in mean field. Its couplings of over a twentieth of the strongest join the spins only into chains. The Monte Carlo's figure then rests on what little holds the order together, and on the shape of the sample that was simulated, so it isn't given as a value. Whether and where the real crystal orders would also depend on quantum fluctuations and on the anisotropy, which is left out.", "The magnons are from linear spin-wave theory without anisotropy. The long waves' speed in the slowest direction couldn't be settled."]}, "run_times": {"this_property": ["r²SCAN+U single point, 11 runs (spin-polarised): from 20 s (32 atoms, 30 k-points) to 68 s (64 atoms, 24 k-points) on 16 vCPUs (AMD EPYC), summing to 8.7 min.", "r²SCAN+U single point (32 atoms, 30 k-points, spin-polarised): 82 s on 4 vCPUs (Intel Xeon).", "UppASD, classical Heisenberg Monte Carlo temperature scan with the model's ground state and spin waves (4 spins and 16 couplings per cell, supercells of some thousands of spins): 36 s on 16 vCPUs (AMD EPYC).", "Together these used 2.6 vCPU-hours."]}}